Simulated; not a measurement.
{"formula": "Ba2LaWO6", "space_group": "P2_1/c", "property": "magnetic ordering temperature, exchange couplings and magnons", "method": {"name": "r²SCAN+U (U = 3 eV on W) fit to collinear orders' energies, with a classical Monte Carlo", "program": "The DFT code and UppASD 6.0.2", "known_error": "On oxides and fluorides with a U it was mostly too low, and came within a quarter of the measured ordering temperature for 7 of 9 in our first test but only 1 of 11 in a second, where it gave 0.1 to 2 times the measured one, and it was far too high for a ferromagnetic iodide."}, "notes": ["These values belong to the calculated collinear order, which may well not be the real one, and another order would have others.", "The couplings are from the energies of collinear orders, with the relaxed crystal held. 17 runs were made, in cells of up to 40 atoms. The k-meshes have 16 to 36 points.", "The Curie–Weiss temperature is much rougher than an ordering temperature, and can have the wrong sign where couplings compete.", "A coupling's neighbours are the number of such pairs that an atom of its first site has, on average.", "With the same couplings, quantum spins S would have mean-field and Curie–Weiss temperatures (S + 1)/S times as large as these classical ones.", "With a U the couplings and magnons may still be too strong. Classical spins order too low, which can hide that in the temperature.", "The values leave out spin–orbit coupling.", "The remaining notes are on the crystal's structure and ground state.", "The gap in r²SCAN+U may be too narrow, but a U on Mo or W can also open a gap in a crystal that is really a metal.", "The magnetic orders were compared without spin–orbit coupling, which is strong on W, and can change which is lowest.", "r²SCAN+U can choose the wrong magnetic order, or give one to a crystal that really has none.", "A U can give moments to a compound with one d electron that really has none, as it does the metal SrVO₃, and VO₂, whose ions really pair."], "caution": "Some of these results are doubtful; see the notes after them.", "structure": {"cell": {"a": 6.111, "b": 6.064, "c": 10.619, "beta": 125.26}, "sites": [["Ba", "4e", 0.2509, 0.0166, 0.7491], ["La", "2a", 0, 0, 0], ["W", "2d", 0.5, 0, 0.5], ["O", "4e", 0.2131, 0.0078, 0.2703], ["O", "4e", 0.274, 0.7042, 0.0306], ["O", "4e", 0.3369, 0.2481, 0.5302]], "relaxed_in": "r²SCAN+U (U = 3 eV on W)", "starting_structure": "a calculated one from the Alexandria database"}, "values": {"curie_temperature_K": null, "mean_field_temperature_K": null, "curie_weiss_temperature_K": 8.8, "model_keeps_the_order": null, "magnon_bandwidth_meV": null, "mean_spins_with_what_they_induce_μB": {"W": 1.0}, "chief_couplings": [{"pair": "W–W", "distance_Å": 6.11, "neighbours": 4, "J_meV": 0.58}, {"pair": "W–W", "distance_Å": 6.11, "neighbours": 4, "J_meV": 0.55}, {"pair": "W–W", "distance_Å": 8.61, "neighbours": 2, "J_meV": -0.51}, {"pair": "W–W", "distance_Å": 8.67, "neighbours": 2, "J_meV": -0.6}]}, "ground_state": {"method": "r²SCAN+U", "program": "dft", "energy_above_hull_meV_per_atom": 32, "magnetic_order": "ferromagnetic", "kind_of_order_is_decided_in_this_method": false}, "notes_on_the_results": {"notes": ["They are fitted to E = −Σ J e·e over pairs of unit vectors, so a positive J favours parallel spins. There are 6 couplings, out to 8.7 Å, which take in those of longer bonds. Of the couplings, 2 are too small to tell from none, and taken as none. The fit has no separate term for one bond within that reach, at 8.61 Å, so its coupling is either missing or taken in by others. The fit misses the energies by 0.18 meV per spin, where those energies span 4.6 meV per spin. So large a misfit could hide weak couplings that matter, so the results are rough.", "All of one atom's couplings add up to: W +2.28 meV.", "Cooled in UppASD, the model ends in another collinear order, 0.04 meV per spin below this order. That gain is 3.1% of the cooled state's energy. In that state the W–W pairs at 6.11 Å that are parallel in this order have a mean cosine of 0.00, and the W–W pairs at 8.67 Å that are parallel in this order have a mean cosine of −1.00. The gain is under twice what the fit misses its own energies by, so it doesn't show which state is really lower.", "In a classical Monte Carlo (UppASD) the cooled state orders at 3.0 K, against 9.1 K in mean field. Since that state isn't the collinear order that was calculated, neither of its temperatures is given as a value. In one direction its order has next to no stiffness, since its layers or chains are hardly coupled or since couplings cancel, and a lone layer or chain of such spins never quite orders. So the Monte Carlo's figure is only an estimate: the temperature at which the order spreads across the finite sample that was simulated, or across one of its layers. Whether and where the real crystal orders would depend on its anisotropy and on quantum fluctuations, which are left out.", "The remaining notes are on the crystal's structure and ground state.", "The lowest calculated mixture of competing phases rests on the fitted energy of W, with which that metal's compounds are usually off by 0.1 eV for each of its atoms, and seldom by over 0.3. Alloys and other metal-rich compounds of W are left out in r²SCAN+U, and one of them might lower the mixture.", "The magnetic order is undecided, since the lowest states are too close to rank with confidence.", "The gap depends on the order: in r²SCAN+U and on the same k-points, another state, with opposed spins and no net moment, has a gap that is 0.21 eV wider."]}, "run_times": {"this_property": ["r²SCAN+U single point, 16 runs (spin-polarised): from 12 s (20 atoms, 36 k-points) to 31 s (40 atoms, 16 k-points) on 16 vCPUs (AMD EPYC), summing to 5.4 min.", "r²SCAN+U single point (20 atoms, 36 k-points, spin-polarised): 27 s on 4 vCPUs (AMD EPYC).", "UppASD, classical Heisenberg Monte Carlo temperature scan with the model's ground state (2 spins and 12 couplings per cell, supercells of some thousands of spins): 54 s on 16 vCPUs (AMD EPYC).", "Together these used 1.7 vCPU-hours."]}}